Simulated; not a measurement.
{"formula": "FrTiVF6", "space_group": "Imma", "property": "phonon spectrum", "method": {"name": "harmonic phonons by finite displacements in r²SCAN+U", "program": "Our DFT code for the forces and phonopy 4.13 for the dynamical matrices, with our own scripts for the force constants, their interpolation and the sums", "known_error": "In our tests of r²SCAN, 11 of 136 crystals with a measured structure had an imaginary mode, and in 7 crystals whose lowest mode was at 20i to 73i cm⁻¹, VASP's lay within 9 cm⁻¹ of it. Those tests had phonopy's usual interpolation, and not this one, which hasn't been tested against measurement. It's least sure for the softest sound waves, which it can make too stiff or too soft, above all in layers, chains or molecules."}, "notes": ["The force constants are from frozen waves at 5 distinct wavevectors, on a superlattice that is at least 15 Å across.", "The LO–TO splitting is from Born charges and ε∞ found by perturbation theory in our DFT code with PBEsol+U, on the crystal as relaxed in PBEsol+U, with a U of 4 eV on Ti and 2.4 eV on V, so the longitudinal modes and the highest frequency are less sure than the rest.", "The optical frequencies at Γ are without the shift of the longitudinal modes.", "The zone's boundary is listed only where a wave doubles the cell.", "A negative frequency is an imaginary one.", "Wavevectors q are in the reciprocal axes of the conventional cell.", "The vibrations are calculated without spin–orbit coupling, which can shift them with such heavy atoms.", "The remaining notes are on the crystal's structure and ground state.", "Nearly all the compounds of Fr from which the hull is built are copies of like elements' compounds, so a missing competing phase is likelier than usual.", "In our tests on five chlorides and bromides, the gap in r²SCAN with a U was up to 1.5 eV too narrow. We have tested no fluoride, whose gap may be several eV too narrow.", "r²SCAN+U can choose the wrong magnetic order, or give one to a crystal that really has none."], "caution": "Some of these results are doubtful; see the notes after them.", "values": {"has_imaginary_modes": true, "most_imaginary_frequency_cm-1": -66, "most_imaginary_at": "Γ", "highest_frequency_cm-1": 597, "optical_frequencies_at_gamma_cm-1": [-66, 30, 32, 34, 39, 41, 43, 69, 97, 107, 125, 125, 128, 129, 130, 144, 159, 164, 175, 177, 183, 187, 194, 197, 208, 209, 215, 220, 222, 258, 266, 266, 282, 304, 349, 361, 378, 384, 395, 399, 443, 445, 462, 474, 482, 489, 498, 513, 522, 524, 546], "highest_longitudinal_frequency_at_gamma_cm-1": 597, "frequencies_at_zone_boundary_cm-1": {"q = (0, 1/2, 1/2)": [-18, 24, 27, 28, 35, 39, 45, 62, 65, 66, 79, 97, 102, 110, 110, 118, 133, 136, 153, 154, 163, 170, 174, 174, 184, 186, 192, 195, 231, 234, 236, 240, 259, 265, 283, 318, 326, 327, 335, 342, 363, 388, 398, 407, 453, 462, 462, 470, 498, 518, 542, 550, 552, 562], "q = (1/2, 1/2, 0)": [-15, -15, 24, 24, 35, 35, 38, 38, 86, 86, 102, 102, 106, 106, 122, 122, 130, 130, 143, 143, 161, 161, 172, 172, 181, 181, 208, 208, 235, 235, 246, 246, 287, 287, 291, 291, 311, 311, 346, 346, 359, 359, 404, 404, 455, 455, 473, 473, 506, 506, 551, 551, 560, 560], "q = (1/2, 0, 1/2)": [-14, 28, 29, 31, 34, 34, 39, 60, 62, 67, 69, 89, 103, 104, 112, 112, 114, 145, 157, 161, 162, 170, 177, 178, 189, 197, 202, 206, 219, 229, 230, 261, 264, 275, 293, 303, 307, 307, 326, 347, 371, 390, 398, 444, 447, 458, 472, 493, 494, 501, 519, 527, 551, 596], "q = (0, 0, 1)": [-6, 11, 18, 24, 28, 36, 36, 38, 39, 84, 88, 97, 102, 107, 118, 128, 133, 137, 139, 153, 158, 159, 173, 174, 175, 191, 196, 200, 232, 241, 244, 250, 264, 265, 277, 288, 306, 327, 336, 341, 342, 354, 399, 443, 450, 452, 463, 470, 493, 515, 532, 555, 573, 573]}, "dispersion_cm-1": {"(ζ, 0, 0)": {"ζ = 0": [-66, 0, 0, 0, 30, 32, 34, 39, 43, 59, 69, 97, 107, 125, 125, 128, 129, 130, 144, 159, 164, 175, 177, 184, 191, 197, 199, 208, 209, 215, 220, 222, 258, 266, 266, 282, 304, 349, 361, 378, 384, 398, 399, 443, 445, 474, 478, 482, 489, 498, 522, 524, 546, 597], "ζ = 1/12*": [-66, 7, 12, 15, 31, 32, 33, 38, 44, 60, 69, 95, 105, 125, 126, 127, 128, 130, 143, 159, 163, 175, 178, 184, 188, 197, 198, 209, 209, 215, 223, 226, 258, 266, 267, 283, 303, 348, 361, 378, 382, 398, 398, 443, 445, 474, 477, 478, 494, 498, 522, 524, 546, 597], "ζ = 1/2*": [-36, 25, 26, 29, 31, 34, 44, 56, 67, 75, 77, 80, 88, 113, 121, 126, 129, 135, 137, 156, 160, 166, 180, 190, 191, 195, 198, 212, 220, 225, 228, 256, 262, 285, 287, 295, 298, 306, 331, 367, 368, 379, 393, 443, 447, 460, 468, 473, 495, 519, 528, 543, 551, 587], "ζ = 1": [-6, 11, 18, 24, 28, 36, 36, 38, 39, 84, 88, 97, 102, 107, 118, 128, 133, 137, 139, 153, 158, 159, 173, 174, 175, 191, 196, 200, 232, 241, 244, 250, 264, 265, 277, 288, 306, 327, 336, 341, 342, 354, 399, 443, 450, 452, 463, 470, 493, 515, 532, 555, 573, 573]}, "(0, ζ, 0)": {"ζ = 0": [-66, 0, 0, 0, 32, 34, 39, 41, 43, 47, 69, 97, 107, 125, 125, 128, 129, 130, 144, 159, 164, 177, 181, 183, 187, 194, 199, 208, 209, 220, 220, 222, 258, 266, 266, 282, 304, 349, 361, 384, 395, 399, 401, 443, 445, 462, 482, 489, 497, 513, 522, 524, 546, 552], "ζ = 1/2*": [-49, 24, 27, 32, 34, 36, 41, 54, 64, 67, 80, 93, 95, 104, 112, 119, 122, 148, 153, 156, 163, 167, 175, 180, 183, 192, 202, 209, 212, 234, 235, 242, 254, 269, 283, 309, 318, 327, 329, 367, 372, 387, 388, 404, 454, 460, 463, 480, 488, 513, 544, 552, 554, 562], "ζ = 1": [-6, 11, 18, 24, 28, 36, 36, 38, 39, 84, 88, 97, 102, 107, 118, 128, 133, 137, 139, 153, 158, 159, 173, 174, 175, 191, 196, 200, 232, 241, 244, 250, 264, 265, 277, 288, 306, 327, 336, 341, 342, 354, 399, 443, 450, 452, 463, 470, 493, 515, 532, 555, 573, 573]}, "(0, 0, ζ)": {"ζ = 0": [-66, 0, 0, 0, 30, 32, 34, 39, 41, 58, 69, 97, 107, 125, 125, 128, 130, 132, 144, 159, 164, 175, 183, 185, 187, 194, 197, 208, 210, 215, 220, 222, 258, 266, 267, 282, 304, 349, 361, 378, 395, 395, 399, 443, 445, 462, 474, 482, 498, 513, 522, 524, 546, 576], "ζ = 1/2*": [18, 21, 30, 34, 35, 40, 42, 50, 58, 62, 73, 89, 102, 105, 111, 120, 133, 142, 148, 161, 166, 168, 171, 184, 188, 199, 199, 201, 220, 220, 227, 232, 261, 266, 273, 294, 300, 331, 337, 363, 377, 382, 396, 447, 448, 452, 463, 472, 495, 518, 528, 551, 552, 575], "ζ = 1": [-6, 11, 18, 24, 28, 36, 36, 38, 39, 84, 88, 97, 102, 107, 118, 128, 133, 137, 139, 153, 158, 159, 173, 174, 175, 191, 196, 200, 232, 241, 244, 250, 264, 265, 277, 288, 306, 327, 336, 341, 342, 354, 399, 443, 450, 452, 463, 470, 493, 515, 532, 555, 573, 573]}}, "density_of_states": {"bin_width_cm-1": 40, "percent_of_modes": [11, 7, 10, 9, 12, 8, 6, 6, 5, 6, 2, 7, 4, 5, 2], "percent_imaginary": 0.8}, "mean_frequency_cm-1": null, "zero_point_energy_meV_per_atom": null, "vibrational_entropy_J_per_K_mol_atoms": null, "isochoric_heat_capacity_J_per_K_mol_atoms": null}, "structure": {"cell": {"a": 7.581, "b": 7.526, "c": 10.549}, "sites": [["Fr", "4e", 0, 0.25, 0.6203], ["Ti", "4a", 0, 0, 0], ["V", "4c", 0.25, 0.25, 0.25], ["F", "4e", 0, 0.25, 0.3252], ["F", "4e", 0, 0.25, 0.9311], ["F", "16j", 0.1892, 0.0495, 0.1216]], "relaxed_in": "r²SCAN+U (U = 1.4 eV on Ti and 1 eV on V)", "starting_structure": "a guess, made by putting other elements into another crystal's structure, with its cell estimated from like compounds, by learned potentials and a fit to DFT's volumes"}, "ground_state": {"method": "r²SCAN+U", "program": "our DFT code", "energy_above_hull_meV_per_atom": 0, "magnetic_order": "ferromagnetic"}, "notes_on_the_results": {"notes": ["For the interpolation, each force constant, apart from the dipoles' part, which is summed by Ewald's method, is shared among its pair's periodic images, with weights that fall as the seventh power of their distance, and the shares are then adjusted to meet Born and Huang's conditions of rotational invariance and zero stress. That leaves the modes at the superlattice's own wavevectors as they were calculated.", "There are imaginary modes at 5 of the 5 wavevectors that were calculated. The lowest calculated mode is 66i cm⁻¹ at Γ. It has 100% of its kinetic energy on F. F moves furthest. So the crystal would distort at 0 K, unless zero-point motion prevents it. Heat can make such a structure stable, which harmonic phonons can't show.", "The sums over the modes don't count as values, since they need every mode to be real. With every imaginary mode, which is 0.8% of all, taken as a real one of the same size, the sums over the zone give a mean frequency of 242 cm⁻¹, a zero-point energy of 45.0 meV per atom, and at 298 K an entropy of 31.0 and a heat capacity of 21.6 J/(K·mol of atoms).", "The forces are those of its calculated ferromagnetic order at 0 K.", "The dispersion's lines are in the reciprocal axes of the conventional cell, and run from Γ up to the wave that doubles the primitive cell. A point with * is interpolated, which is least sure for the lowest branches, and can make a real mode imaginary, or an imaginary one real. At ζ = 0 the longitudinal modes have their shift for that direction."]}, "run_times": {"this_property": ["Our DFT code, r²SCAN+U single point, 77 runs (spin-polarised): from 50 s (18 atoms, 6×6×6 k-mesh) to 25 min (36 atoms, 108 k-points) on 16 vCPUs (Intel Xeon), summing to 16 h.", "Our DFT code, PBEsol+U single point, 5 runs (18 atoms, spin-polarised): from 19 s (16 k-points, light settings) to 1.7 min (5×5×5 k-mesh) on 4 vCPUs (Intel Xeon), summing to 3.7 min.", "Our DFT code, PBEsol+U search for the lowest filling of the orbitals, 2 runs (18 atoms, 2×2×2 k-mesh, spin-polarised, light settings): 16 s to 2.5 min each on 4 vCPUs (Intel Xeon).", "Our DFT code, PBEsol+U relaxation (18 atoms, 3×3×3 k-mesh, spin-polarised, 5 steps): 1.8 min on 4 vCPUs (Intel Xeon).", "Our DFT code, PBEsol+U single point with band energies, 2 runs (18 atoms, 5×5×5 k-mesh, spin-polarised): 42 s (bands at 56 k-points) and 43 s (bands at 20 k-points) on 16 vCPUs (Intel Xeon).", "Our DFT code, PBEsol+U DFPT permittivity and Born charges with their ground state (18 atoms, 72 k-points, 192-point k-mesh for the field's response in a reduced basis, spin-polarised): 7.0 min on 16 vCPUs (Intel Xeon).", "phonopy, phonon spectrum and thermal properties from given force constants (18 atoms): 10 s on 4 vCPUs (AMD EPYC).", "phonopy, phonon spectrum and thermal properties from given force constants (18 atoms): 73 s on 1 vCPU (Intel Xeon).", "phonopy, phonon density of states from given force constants (18 atoms): 29 s on 1 vCPU (Intel Xeon).", "phonopy, phonon dispersion from given force constants (18 atoms): 1 s on 1 vCPU (Intel Xeon).", "Together these used 252 vCPU-hours."]}}